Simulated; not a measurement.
{"formula": "Hf2Pt3Au", "space_group": "P4mm", "property": "Mössbauer parameters", "of": {"nucleus": "197Au"}, "method": {"name": "r²SCAN", "program": "dft", "known_error": "Those of linear gold(I) were 11 to 38% too small, and those of square-planar gold(III) up to 1.9 mm/s off, most of all where the measured one is near zero."}, "notes": ["Spin–orbit coupling is left out, which can move the gradients at and beside Hf, Pt and Au. In our tests it moved some heavy elements' by next to nothing, and Bi's in Bi₂Se₃ by over half.", "The line was fitted to shifts from −1.47 to +2.45 mm/s, so one outside that range may be further off."], "values": {"sites": {"Au": {"isomer_shift_mm_per_s": null, "quadrupole_splitting_mm_per_s": -1.97, "Vzz_1e21_V_per_m2": -18.6, "asymmetry": 0, "Vzz_axis": "along c (along its bonds to Hf and Pt)"}}}, "structure": {"cell": {"a": 3.477, "c": 8.649}, "sites": [["Hf", "1a", 0, 0, 0], ["Hf", "1b", 0.5, 0.5, 0.4846], ["Pt", "1a", 0, 0, 0.328], ["Pt", "1a", 0, 0, 0.6499], ["Pt", "1b", 0.5, 0.5, 0.1461], ["Au", "1b", 0.5, 0.5, 0.8225]], "relaxed_in": "r²SCAN", "starting_structure": "a calculated one from the Open Quantum Materials Database"}, "ground_state": {"method": "r²SCAN", "program": "dft", "energy_above_hull_meV_per_atom": 10, "magnetic_order": "none"}, "notes_on_the_results": {"notes": ["The parameters are for atoms at rest. Velocities are for the γ ray of 77.3 keV. The splitting has the sign of eQVzz, for the ground level's tabulated quadrupole moment Q of +547 mb (Stone, IAEA, INDC(NDS)-0833, 2021).", "At Au the isomer shift comes out as +3.80 mm/s.", "By Löwdin's projections in the DFT code, Au's d orbitals hold 9.57 electrons, and dxy + dx²−y² − (dxz + dyz)/2 − dz² is +0.03, with z along the axis of Vzz. These counts move charge from anions to cations, so they compare only between sites with like neighbours, and to about 0.03 electron. A positive imbalance makes Vzz more positive, but uneven p orbitals, which aren't counted, often outweigh it.", "The isomer shift is against a source in Pt, from the density at the nucleus by a straight line that is fitted to the measured shifts of 12 sites. It misses those by nearly a fifth of their range, so the shift isn't given as a value."]}, "run_times": {"this_property": ["r²SCAN single point with electric field gradients (6 atoms, 3,888 k-points): 4.1 min on 4 vCPUs (Intel Xeon).", "r²SCAN single point with electric field gradients on a coarser k-mesh as a check (6 atoms, 1,690 k-points): 70 s on 4 vCPUs (Intel Xeon).", "r²SCAN single point (6 atoms, 784 k-points): 33 s on 4 vCPUs (AMD EPYC).", "Together these used 23 vCPU-minutes."]}}